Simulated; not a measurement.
{"formula": "C7H10OS4Si", "space_group": "P-1", "property": "Bader charges", "method": {"name": "r²SCAN+rVV10, with Bader's analysis of the density", "program": "our DFT code", "known_error": "In our tests on over 100 crystals, our DFT code's and VASP's mean charges of an element differed by 0.01 e in the median, and by about 0.3 e at most, in perchlorates, where our DFT code's match a calculation with all the electrons."}, "notes": ["Sites are numbered by element in the order of the structure's list, and are given only where an element's atoms differ by 0.05 e or more.", "A Bader charge is not an oxidation state: in a salt it's usually smaller, and in an alloy it also counts how the atoms share the space.", "Our own script averages the atoms' charges, and gives any maximum of the density on a bond between two like atoms of a non-metal or metalloid to those atoms.", "The remaining notes are on the crystal's structure and ground state.", "In a crystal of molecules, the gap in r²SCAN+rVV10 was typically 35 to 45% narrower than by G₀W₀ in our tests."], "structure": {"cell": {"a": 6.021, "b": 8.48, "c": 11.602, "alpha": 68.16, "beta": 84.82, "gamma": 83.82}, "sites": [["H", "2i", 0.0533, 0.4386, 0.432], ["H", "2i", 0.0622, 0.3668, 0.1587], ["H", "2i", 0.0864, 0.0883, 0.3981], ["H", "2i", 0.2596, 0.7569, 0.7488], ["H", "2i", 0.3123, 0.3941, 0.5006], ["H", "2i", 0.2678, 0.7166, 0.6087], ["H", "2i", 0.3353, 0.3227, 0.1059], ["H", "2i", 0.3129, 0.0374, 0.4954], ["H", "2i", 0.2985, 0.5449, 0.7535], ["H", "2i", 0.3462, 0.0061, 0.3519], ["Si", "2i", 0.352, 0.3116, 0.317], ["C", "2i", 0.0732, 0.7268, 0.1285], ["C", "2i", 0.0886, 0.7526, 0.2362], ["C", "2i", 0.2336, 0.4435, 0.411], ["C", "2i", 0.2362, 0.3922, 0.1584], ["C", "2i", 0.2674, 0.0901, 0.3987], ["C", "2i", 0.2892, 0.0737, 0.8565], ["C", "2i", 0.339, 0.6759, 0.6997], ["O", "2i", 0.4616, 0.9829, 0.8735], ["S", "2i", 0.1284, 0.1197, 0.7252], ["S", "2i", 0.1637, 0.1797, 0.9552], ["S", "2i", 0.2702, 0.6142, 0.0613], ["S", "2i", 0.2977, 0.6667, 0.3425]], "relaxed_in": "r²SCAN+rVV10", "starting_structure": "a measured one from the Crystallography Open Database"}, "values": {"mean_charges_e": {"H": 0.05, "Si": 2.93, "C": -0.42, "O": -1.19, "S": 0.19}, "charges_of_unlike_sites_e": {"H1": 0.06, "H2": 0.07, "H3": 0.03, "H4": 0.03, "H5": 0.06, "H6": 0.03, "H7": 0.09, "H8": 0.02, "H9": 0.04, "H10": 0.04, "C1": -0.28, "C2": -0.28, "C3": -0.79, "C4": -0.82, "C5": -0.81, "C6": 0.85, "C7": -0.81, "S1": 0.21, "S2": 0.28, "S3": 0.13, "S4": 0.12}, "mean_basin_volumes_Å3": {"H": 6.7, "Si": 4.5, "C": 11.7, "O": 18.0, "S": 25.4}}, "ground_state": {"method": "r²SCAN+rVV10", "program": "our DFT code", "energy_above_hull_meV_per_atom": 269, "magnetic_order": "none"}, "notes_on_the_results": {"notes": ["The remaining notes are on the crystal's structure and ground state.", "Its volume ends 6% smaller than in the measured structure from which it began. The calculation leaves out thermal and zero-point expansion."]}, "run_times": {"this_property": ["Our DFT code, r²SCAN+rVV10 single point with Bader charges (46 atoms, 72 k-points): 33 s on 16 vCPUs (Intel Xeon)."]}}